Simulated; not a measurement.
{"formula": "CsNaMgO2", "space_group": "C2/c", "property": "refractive index and optical absorption", "method": {"name": "r²SCAN by independent particles, moved to HSE06's gap, without excitons, local fields, phonons or spin–orbit coupling", "program": "dft", "known_error": "In our tests on 54 crystals with direct gaps over 1.2 eV, it missed the refractive index measured below the gap by 3% on average, while Abbe numbers were about a quarter too high, and absorption near the edge was often only half the measured."}, "notes": ["The onsets rest on HSE06's gap, which is too narrow in such oxides, and leave out excitons, which lower a real edge and so take back some of that error: little of it in MgO, and more than all of it in cubic Li₂O.", "The remaining notes are on the crystal's structure and ground state.", "The gap in r²SCAN is typically 20 to 30% too narrow, by our tests."], "structure": {"cell": {"a": 6.568, "b": 10.438, "c": 5.577, "beta": 118.93}, "sites": [["Cs", "4e", 0, 0.1265, 0.25], ["Na", "4e", 0, 0.7657, 0.25], ["Mg", "4e", 0, 0.4927, 0.25], ["O", "8f", 0.1649, 0.3958, 0.086]], "relaxed_in": "r²SCAN", "starting_structure": "a calculated one, made by putting other elements into a structure from the Materials Project or the Crystallography Open Database and relaxing it with the learned potential PET-OMat"}, "values": {"refractive_index_at_long_wavelengths": 1.75, "electronic_permittivity": 3.07, "refractive_index_at_589_nm": 1.78, "refractive_index_at_589_nm_by_polarisation": {"along b": 1.77, "at 17° from c": 1.78, "at 12° from a": 1.8}, "birefringence_at_long_wavelengths": 0.028, "birefringence_at_589_nm": 0.031, "abbe_number": 33, "onset_of_direct_absorption_at_1_per_μm_eV": 4.82, "onset_above_band_gap_eV": 0.14, "onset_of_direct_absorption_at_10_per_μm_eV": 5.8, "direct_absorption_at_589_nm_per_μm": 0, "efficiency_of_an_ideal_solar_cell_0.5_μm_thick_by_direct_absorption_percent": 0.0}, "ground_state": {"method": "r²SCAN", "program": "dft", "energy_above_hull_meV_per_atom": 18, "magnetic_order": "none"}, "notes_on_the_results": {"notes": ["Every transition is moved up by 0.78 eV, which makes the least direct gap 4.74 eV, as in HSE06. The band gap in HSE06 is 4.68 eV, and without phonons nothing is absorbed between the two.", "The transition across r²SCAN's least direct gap, at Γ, is weak: its Kane energy 2|p|²/m is 0.85 eV, as a mean over polarisations. The first transition at that point whose mean Kane energy is 1 eV or more lies 0.05 eV higher.", "Some polarisation reaches 1 per μm at 4.80 eV, and at 5.07 eV all of them do, a spread of 0.28 eV. The first polarisation lies along b and the last at 3° from c, 90° apart.", "Up to 12 eV, the mean ε₂, smoothed by 0.1 eV, has a peak of 4.1 at 6.7 eV."]}, "run_times": {"this_property": ["HSE06 single point with band energies (10 atoms, 36 k-points, bands at 5 k-points): 9 s on 16 vCPUs (Intel Xeon).", "r²SCAN single point with independent-particle optics (10 atoms, 105 k-points, 75 bands, k·p interpolation between the k-points): 31 s on 4 vCPUs (Intel Xeon).", "r²SCAN single point with independent-particle optics (10 atoms, 105 k-points, 1 k-point for the optics, 20 empty bands): 18 s on 4 vCPUs (Intel Xeon).", "Together these used 5.7 vCPU-minutes."]}}